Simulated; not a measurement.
{"formula": "P2Se2O9", "space_group": "Cc", "property": "piezoelectric response", "method": {"name": "r²SCAN, from the Berry phases and stresses of strained cells, the Born charges and the vibrations at Γ, at 0 K", "program": "dft", "known_error": "In our tests of r²SCAN on three crystals like wurtzite, d₃₃ was 2 to 20% from the measured one, and a soft crystal's coefficients, or those whose electrons' and atoms' parts largely cancel, can be much further off."}, "notes": ["The coefficients are the independent ones of one domain, in Voigt's notation, with x along a and y in the plane of a and b. e is for a held strain, and d for a free crystal. Both change sign in the inverted crystal.", "The remaining notes are on the crystal's structure and ground state.", "The gap in r²SCAN is typically 20 to 30% too narrow, by our tests."], "caution": "Some of these results are doubtful; see the notes after them.", "structure": {"cell": {"a": 5.175, "b": 13.237, "c": 9.312, "beta": 103.19}, "sites": [["P", "4a", 0, 0.0973, 0], ["P", "4a", 0.066, 0.1876, 0.5842], ["Se", "4a", 0.0278, 0.4627, 0.0449], ["Se", "4a", 0.2495, 0.1985, 0.2936], ["O", "4a", 0.01, 0.204, 0.9454], ["O", "4a", 0.0151, 0.1863, 0.4085], ["O", "4a", 0.0384, 0.2922, 0.6418], ["O", "4a", 0.0669, 0.0952, 0.1736], ["O", "4a", 0.1979, 0.027, 0.947], ["O", "4a", 0.2181, 0.4466, 0.4419], ["O", "4a", 0.3513, 0.1473, 0.6399], ["O", "4a", 0.3644, 0.3861, 0.1244], ["O", "4a", 0.4888, 0.1071, 0.3776]], "relaxed_in": "r²SCAN", "starting_structure": "a guess, made by putting other elements into another crystal's structure, and relaxing or resizing it with learned potentials"}, "values": {"largest_longitudinal_e_C_per_m2": 0.84, "largest_longitudinal_d_pC_per_N": 13.5, "largest_shear_d_pC_per_N": 31.3, "size_of_hydrostatic_d_pC_per_N": null, "largest_longitudinal_g_mV_m_per_N": 63.5, "largest_thickness_coupling_k2_percent": 3.8, "largest_shear_thickness_coupling_k2_percent": 10.1, "largest_clamped_film_e31f_C_per_m2": 1.59, "largest_harvesting_figure_GPa": 11.2, "e_C_per_m2": {"e11": -0.13, "e12": 0.92, "e13": -0.01, "e15": -0.47, "e24": -0.12, "e26": -0.42, "e31": 0.11, "e32": -1.06, "e33": 0.7, "e35": -0.54}, "d_pC_per_N": {"d11": -5.0, "d12": 14.0, "d13": -3.3, "d15": -15.7, "d24": -1.9, "d26": -7.6, "d31": 2.7, "d32": -16.1, "d33": 11.5, "d35": -12.8}, "elastic_constants_GPa": {"C11": 185, "C12": 49.3, "C13": 22.6, "C22": 93.8, "C23": 30.6, "C33": 98.7, "C44": 41.8, "C55": 36.4, "C66": 54.9, "C15": -11.5, "C25": 2.9, "C35": 0.1, "C46": 5.0}}, "ground_state": {"method": "r²SCAN", "program": "dft", "energy_above_hull_meV_per_atom": 36, "magnetic_order": "none"}, "notes_on_the_results": {"notes": ["The longitudinal e is largest in size along c, which is (x, y, z) = (−0.23, 0.00, 0.97), at +0.84 C/m². Of that, +0.11 comes from the electrons with the atoms held, and +0.73 from the atoms' shifts, to which the vibration at 194 cm⁻¹ (76% O and 19% Se, by kinetic energy) gives +0.43.", "A plate's most nearly longitudinal thickness vibration has a coupling k² of up to 3.8%, with the plate's normal along (x, y, z) = (−0.15, 0.00, 0.99). Along it, the static permittivity with the cell held is 19.9, and the stiffness against stretching is 99 GPa. A shear thickness vibration's k² is up to 10.1%, with the normal along (x, y, z) = (0.08, 0.43, 0.90). Its motion is along (x, y, z) = (0.74, 0.54, −0.40), with an e of 0.84 C/m² in size and a stiffness at zero field of 40.8 GPa. The static permittivity along that normal is 17.3.", "In a film that its substrate holds in the plane, the transverse coefficient e₃₁,f, which is the charge on its faces for a stretch in the plane, is up to 1.59 C/m² in size, with the film's normal along (x, y, z) = (−0.46, 0.00, 0.89). With that normal, e₃₁,f is −1.59 C/m² for a stretch along (x, y, z) = (0.00, 1.00, 0.00), against −0.21 for one across that. Of the −1.59, −0.12 comes from the electrons with the atoms held, and −1.47 from the atoms' shifts, to which the vibration at 62 cm⁻¹ (50% O, 37% Se and 13% P, by kinetic energy) gives −0.79. The harvesting figure e₃₁,f²/ε is up to 11.2 GPa, with the normal along c, which is (x, y, z) = (−0.23, 0.00, 0.97), where e₃₁,f is 1.51 C/m² in size and the film's relative permittivity is 22.8.", "In size, the largest longitudinal d is 13.5 pC/N, along c, which is (x, y, z) = (−0.23, 0.00, 0.97). The largest voltage coefficient g of a plate with electrodes on its faces, which is d over the free crystal's permittivity, both along its normal, is 63.5 mV m/N, along (x, y, z) = (−0.08, 0.00, 1.00). The largest shear coefficient of any cut is 31.3 pC/N in size, with the field along (x, y, z) = (−0.82, 0.00, 0.57), and the shear in the plane normal to the field. The hydrostatic coefficient is too unsure to count as a result, since a small error in the forces would change it by more than a quarter.", "Those oversensitive figures came out as follows: the hydrostatic coefficient 6.0 pC/N."]}, "run_times": {"this_property": ["r²SCAN DFPT Γ-point phonons, permittivity and Born charges with their ground state (26 atoms, 45 k-points, further k-points of its own for the field's response): 67 s on 16 vCPUs (AMD EPYC).", "r²SCAN single point with Berry-phase polarisation, 9 runs (26 atoms, 75 k-points): 10 to 28 s each on 16 vCPUs, summing to 2.3 min.", "Together these used 55 vCPU-minutes."]}}